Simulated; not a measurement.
{"formula": "Sr9Ni7O21", "space_group": "P1", "property": "electric field gradients and quadrupole couplings", "method": {"name": "r²SCAN+U (U = 2.4 eV on Ni)", "program": "our DFT code", "known_error": "In our tests on 74 crystals, none a known magnet or with a U, 83 quadrupole couplings lay typically 10% from the measured ones, but small ones can be far off, and in four salts with nearly degenerate d orbitals Fe's Mössbauer splittings were mostly 1.6 to 3 times too large."}, "notes": ["The gradients are for atoms at rest. Vzz is the tensor's principal value of largest size. A coupling is the size of eQVzz/h, for the isotope's tabulated quadrupole moment Q (Stone, IAEA, INDC(NDS)-0833, 2021). A site's number counts its element's sites in the structure's order.", "The gradients are those of the magnetic state, whose order, uneven filling of the orbitals or slight distortion can give a site a gradient or an asymmetry that the structure's symmetry forbids. Where it makes a site's atoms differ, the largest is given. An NQR line leaves out the hyperfine field of that order, which would split it.", "The remaining notes are on the crystal's structure and ground state.", "In our tests on oxides of divalent Mn or Ni, the gap in r²SCAN with a U was mostly too narrow, by up to 1.8 eV.", "r²SCAN+U can choose the wrong magnetic order, or give one to a crystal that really has none."], "caution": "Some of these results are doubtful; see the notes after them.", "structure": {"cell": {"a": 9.481, "b": 9.503, "c": 13.085, "alpha": 89.96, "beta": 111.18, "gamma": 119.89}, "sites": [["Sr", "1a", 0, 0, 0], ["Sr", "1a", 0.0056, 0.1782, 0.5025], ["Sr", "1a", 0.1083, 0.5365, 0.6677], ["Sr", "1a", 0.1092, 0.7479, 0.1675], ["Sr", "1a", 0.197, 0.1197, 0.3321], ["Sr", "1a", 0.1989, 0.2615, 0.8356], ["Sr", "1a", 0.3198, 0.8234, 0.5015], ["Sr", "1a", 0.3278, 0.6719, 0.9977], ["Sr", "1a", 0.4556, 0.39, 0.1615], ["Sr", "1a", 0.4612, 0.2507, 0.6655], ["Sr", "1a", 0.5412, 0.9685, 0.8352], ["Sr", "1a", 0.5463, 0.7574, 0.3351], ["Sr", "1a", 0.6485, 0.3316, 0.0007], ["Sr", "1a", 0.6603, 0.5032, 0.4996], ["Sr", "1a", 0.7395, 0.8879, 0.6621], ["Sr", "1a", 0.7476, 0.0412, 0.1693], ["Sr", "1a", 0.9075, 0.4698, 0.3382], ["Sr", "1a", 0.9141, 0.612, 0.8364], ["Ni", "1a", 0.1065, 0.3922, 0.1749], ["Ni", "1a", 0.1061, 0.9525, 0.6757], ["Ni", "1a", 0.2543, 0.9578, 0.8947], ["Ni", "1a", 0.2621, 0.4695, 0.3977], ["Ni", "1a", 0.3931, 0.5286, 0.6068], ["Ni", "1a", 0.3937, 0.037, 0.1035], ["Ni", "1a", 0.5416, 0.1087, 0.326], ["Ni", "1a", 0.6065, 0.6743, 0.8258], ["Ni", "1a", 0.6832, 0.6778, 0.0451], ["Ni", "1a", 0.6866, 0.1793, 0.5448], ["Ni", "1a", 0.823, 0.2481, 0.7506], ["Ni", "1a", 0.8302, 0.7595, 0.2507], ["Ni", "1a", 0.9581, 0.3166, 0.9564], ["Ni", "1a", 0.9653, 0.813, 0.4564], ["O", "1a", 0.0175, 0.6685, 0.5237], ["O", "1a", 0.0326, 0.9223, 0.7966], ["O", "1a", 0.0491, 0.5156, 0.0454], ["O", "1a", 0.0414, 0.2816, 0.3049], ["O", "1a", 0.0497, 0.4208, 0.8486], ["O", "1a", 0.054, 0.8039, 0.3474], ["O", "1a", 0.1529, 0.3144, 0.0492], ["O", "1a", 0.1747, 0.8496, 1.0006], ["O", "1a", 0.176, 0.9959, 0.5552], ["O", "1a", 0.1801, 0.4997, 0.5019], ["O", "1a", 0.2, 0.5993, 0.3079], ["O", "1a", 0.2132, 0.7666, 0.8187], ["O", "1a", 0.2767, 0.3802, 0.6828], ["O", "1a", 0.2947, 0.067, 0.194], ["O", "1a", 0.3185, 0.1453, 0.9959], ["O", "1a", 0.3325, 0.3525, 0.5005], ["O", "1a", 0.3386, 0.0861, 0.7969], ["O", "1a", 0.3592, 0.4404, 0.305], ["O", "1a", 0.4541, 0.715, 0.7037], ["O", "1a", 0.4581, 0.9119, 0.1981], ["O", "1a", 0.4725, 0.4816, 0.9769], ["O", "1a", 0.4896, 0.1804, 0.454], ["O", "1a", 0.4764, 1.0029, 1.0007], ["O", "1a", 0.4808, 0.6515, 0.5038], ["O", "1a", 0.5955, 0.0737, 0.6531], ["O", "1a", 0.6067, 0.7147, 0.154], ["O", "1a", 0.6096, 0.7882, 0.9456], ["O", "1a", 0.5969, 0.981, 0.4572], ["O", "1a", 0.6129, 0.2279, 0.1939], ["O", "1a", 0.6188, 0.573, 0.7057], ["O", "1a", 0.7445, 0.3012, 0.848], ["O", "1a", 0.7459, 0.6308, 0.3467], ["O", "1a", 0.7792, 0.3792, 0.6525], ["O", "1a", 0.7715, 0.651, 0.9476], ["O", "1a", 0.7909, 0.2811, 0.4516], ["O", "1a", 0.7801, 0.58, 0.1544], ["O", "1a", 0.8497, 0.212, 0.0466], ["O", "1a", 0.8677, 0.1184, 0.8487], ["O", "1a", 0.8763, 0.8345, 0.5547], ["O", "1a", 0.8825, 0.9357, 0.3511], ["O", "1a", 0.8994, 0.1957, 0.6527], ["O", "1a", 0.9078, 0.8828, 0.1503]], "relaxed_in": "r²SCAN+U (U = 2.4 eV on Ni)", "starting_structure": "a calculated one from the Materials Project"}, "values": {"sites": {"Sr1": {"Vzz_1e21_V_per_m2": -5.16, "asymmetry": 0.85, "isotope": "87Sr", "quadrupole_coupling_size_MHz": 38.1, "highest_NQR_line_MHz": 5.96}, "Sr2": {"Vzz_1e21_V_per_m2": 4.31, "asymmetry": 0.77, "isotope": "87Sr", "quadrupole_coupling_size_MHz": 31.8, "highest_NQR_line_MHz": 5.03}, "Sr3": {"Vzz_1e21_V_per_m2": 3.44, "asymmetry": 0.92, "isotope": "87Sr", "quadrupole_coupling_size_MHz": 25.3, "highest_NQR_line_MHz": 3.92}, "Sr4": {"Vzz_1e21_V_per_m2": 5.53, "asymmetry": 0.4, "isotope": "87Sr", "quadrupole_coupling_size_MHz": 40.8, "highest_NQR_line_MHz": 6.71}, "Sr5": {"Vzz_1e21_V_per_m2": 5.69, "asymmetry": 0.54, "isotope": "87Sr", "quadrupole_coupling_size_MHz": 42.0, "highest_NQR_line_MHz": 6.83}, "Sr6": {"Vzz_1e21_V_per_m2": 2.15, "asymmetry": 0.58, "isotope": "87Sr", "quadrupole_coupling_size_MHz": 15.9, "highest_NQR_line_MHz": 2.57}, "Sr7": {"Vzz_1e21_V_per_m2": -7.51, "asymmetry": 0.81, "isotope": "87Sr", "quadrupole_coupling_size_MHz": 55.4, "highest_NQR_line_MHz": 8.72}, "Sr8": {"Vzz_1e21_V_per_m2": -4.2, "asymmetry": 0.94, "isotope": "87Sr", "quadrupole_coupling_size_MHz": 31.0, "highest_NQR_line_MHz": 4.77}, "Sr9": {"Vzz_1e21_V_per_m2": -2.14, "asymmetry": 0.54, "isotope": "87Sr", "quadrupole_coupling_size_MHz": 15.8, "highest_NQR_line_MHz": 2.57}, "Sr10": {"Vzz_1e21_V_per_m2": 5.5, "asymmetry": 0.49, "isotope": "87Sr", "quadrupole_coupling_size_MHz": 40.5, "highest_NQR_line_MHz": 6.62}, "Sr11": {"Vzz_1e21_V_per_m2": 5.82, "asymmetry": 0.4, "isotope": "87Sr", "quadrupole_coupling_size_MHz": 42.9, "highest_NQR_line_MHz": 7.06}, "Sr12": {"Vzz_1e21_V_per_m2": 6.1, "asymmetry": 0.52, "isotope": "87Sr", "quadrupole_coupling_size_MHz": 45.0, "highest_NQR_line_MHz": 7.33}, "Sr13": {"Vzz_1e21_V_per_m2": -7.72, "asymmetry": 0.78, "isotope": "87Sr", "quadrupole_coupling_size_MHz": 56.9, "highest_NQR_line_MHz": 9.0}, "Sr14": {"Vzz_1e21_V_per_m2": 6.47, "asymmetry": 0.86, "isotope": "87Sr", "quadrupole_coupling_size_MHz": 47.7, "highest_NQR_line_MHz": 7.45}, "Sr15": {"Vzz_1e21_V_per_m2": 4.02, "asymmetry": 0.52, "isotope": "87Sr", "quadrupole_coupling_size_MHz": 29.7, "highest_NQR_line_MHz": 4.83}, "Sr16": {"Vzz_1e21_V_per_m2": 6.16, "asymmetry": 0.5, "isotope": "87Sr", "quadrupole_coupling_size_MHz": 45.5, "highest_NQR_line_MHz": 7.42}, "Sr17": {"Vzz_1e21_V_per_m2": -1.44, "asymmetry": 0.57, "isotope": "87Sr", "quadrupole_coupling_size_MHz": 10.6, "highest_NQR_line_MHz": 1.72}, "Sr18": {"Vzz_1e21_V_per_m2": 5.54, "asymmetry": 0.71, "isotope": "87Sr", "quadrupole_coupling_size_MHz": 40.8, "highest_NQR_line_MHz": 6.52}, "Ni1": {"Vzz_1e21_V_per_m2": 6.29, "asymmetry": 0.06, "isotope": "61Ni", "quadrupole_coupling_size_MHz": 24.7, "highest_NQR_line_MHz": 12.3}, "Ni2": {"Vzz_1e21_V_per_m2": -20.2, "asymmetry": 0.03, "isotope": "61Ni", "quadrupole_coupling_size_MHz": 79.0, "highest_NQR_line_MHz": 39.5}, "Ni3": {"Vzz_1e21_V_per_m2": -2.4, "asymmetry": 0.62, "isotope": "61Ni", "quadrupole_coupling_size_MHz": 9.4, "highest_NQR_line_MHz": 4.99}, "Ni4": {"Vzz_1e21_V_per_m2": 1.31, "asymmetry": 0.5, "isotope": "61Ni", "quadrupole_coupling_size_MHz": 5.12, "highest_NQR_line_MHz": 2.66}, "Ni5": {"Vzz_1e21_V_per_m2": -1.98, "asymmetry": 0.84, "isotope": "61Ni", "quadrupole_coupling_size_MHz": 7.77, "highest_NQR_line_MHz": 4.31}, "Ni6": {"Vzz_1e21_V_per_m2": 1.25, "asymmetry": 0.46, "isotope": "61Ni", "quadrupole_coupling_size_MHz": 4.89, "highest_NQR_line_MHz": 2.53}, "Ni7": {"Vzz_1e21_V_per_m2": 6.47, "asymmetry": 0.18, "isotope": "61Ni", "quadrupole_coupling_size_MHz": 25.3, "highest_NQR_line_MHz": 12.7}, "Ni8": {"Vzz_1e21_V_per_m2": -20.4, "asymmetry": 0.01, "isotope": "61Ni", "quadrupole_coupling_size_MHz": 80.0, "highest_NQR_line_MHz": 40.0}, "Ni9": {"Vzz_1e21_V_per_m2": -1.59, "asymmetry": 0.57, "isotope": "61Ni", "quadrupole_coupling_size_MHz": 6.24, "highest_NQR_line_MHz": 3.28}, "Ni10": {"Vzz_1e21_V_per_m2": 0.74, "asymmetry": 0.88, "isotope": "61Ni", "quadrupole_coupling_size_MHz": 2.92, "highest_NQR_line_MHz": 1.64}, "Ni11": {"Vzz_1e21_V_per_m2": 0.86, "asymmetry": 0.23, "isotope": "61Ni", "quadrupole_coupling_size_MHz": 3.38, "highest_NQR_line_MHz": 1.7}, "Ni12": {"Vzz_1e21_V_per_m2": 0.92, "asymmetry": 0.57, "isotope": "61Ni", "quadrupole_coupling_size_MHz": 3.62, "highest_NQR_line_MHz": 1.91}, "Ni13": {"Vzz_1e21_V_per_m2": 0.74, "asymmetry": 0.91, "isotope": "61Ni", "quadrupole_coupling_size_MHz": 2.89, "highest_NQR_line_MHz": 1.63}, "Ni14": {"Vzz_1e21_V_per_m2": -1.56, "asymmetry": 0.71, "isotope": "61Ni", "quadrupole_coupling_size_MHz": 6.12, "highest_NQR_line_MHz": 3.31}, "O1": {"Vzz_1e21_V_per_m2": 16.6, "asymmetry": 0.1, "Vzz_axis": "towards a neighbouring Ni", "isotope": "17O", "quadrupole_coupling_size_MHz": 10.3, "highest_NQR_line_MHz": 3.07}, "O2": {"Vzz_1e21_V_per_m2": -9.59, "asymmetry": 0.8, "Vzz_axis": "at 87° to its shortest bond (to Ni)", "isotope": "17O", "quadrupole_coupling_size_MHz": 5.94, "highest_NQR_line_MHz": 1.62}, "O3": {"Vzz_1e21_V_per_m2": 12.4, "asymmetry": 0.44, "Vzz_axis": "towards a neighbouring Ni", "isotope": "17O", "quadrupole_coupling_size_MHz": 7.7, "highest_NQR_line_MHz": 2.23}, "O4": {"Vzz_1e21_V_per_m2": 10.7, "asymmetry": 0.53, "Vzz_axis": "towards a neighbouring Ni", "isotope": "17O", "quadrupole_coupling_size_MHz": 6.62, "highest_NQR_line_MHz": 1.89}, "O5": {"Vzz_1e21_V_per_m2": -11.4, "asymmetry": 0.42, "Vzz_axis": "at 89° to its shortest bond (to Ni)", "isotope": "17O", "quadrupole_coupling_size_MHz": 7.08, "highest_NQR_line_MHz": 2.06}, "O6": {"Vzz_1e21_V_per_m2": -11.6, "asymmetry": 0.28, "Vzz_axis": "at 89° to its shortest bond (to Ni)", "isotope": "17O", "quadrupole_coupling_size_MHz": 7.16, "highest_NQR_line_MHz": 2.12}, "O7": {"Vzz_1e21_V_per_m2": 12.6, "asymmetry": 0.47, "Vzz_axis": "towards a neighbouring Ni", "isotope": "17O", "quadrupole_coupling_size_MHz": 7.8, "highest_NQR_line_MHz": 2.25}, "O8": {"Vzz_1e21_V_per_m2": -11.6, "asymmetry": 0.1, "Vzz_axis": "at 89° to its shortest bond (to Ni)", "isotope": "17O", "quadrupole_coupling_size_MHz": 7.17, "highest_NQR_line_MHz": 2.15}, "O9": {"Vzz_1e21_V_per_m2": -9.6, "asymmetry": 0.94, "Vzz_axis": "at 86° to its shortest bond (to Ni)", "isotope": "17O", "quadrupole_coupling_size_MHz": 5.94, "highest_NQR_line_MHz": 1.59}, "O10": {"Vzz_1e21_V_per_m2": -11.9, "asymmetry": 0.11, "Vzz_axis": "at 89° to its shortest bond (to Ni)", "isotope": "17O", "quadrupole_coupling_size_MHz": 7.37, "highest_NQR_line_MHz": 2.21}, "O11": {"Vzz_1e21_V_per_m2": 11.1, "asymmetry": 0.45, "Vzz_axis": "towards a neighbouring Ni", "isotope": "17O", "quadrupole_coupling_size_MHz": 6.9, "highest_NQR_line_MHz": 2.0}, "O12": {"Vzz_1e21_V_per_m2": 14.1, "asymmetry": 0.05, "Vzz_axis": "towards a neighbouring Ni", "isotope": "17O", "quadrupole_coupling_size_MHz": 8.71, "highest_NQR_line_MHz": 2.61}, "O13": {"Vzz_1e21_V_per_m2": 14.5, "asymmetry": 0.09, "Vzz_axis": "towards a neighbouring Ni", "isotope": "17O", "quadrupole_coupling_size_MHz": 8.97, "highest_NQR_line_MHz": 2.69}, "O14": {"Vzz_1e21_V_per_m2": 11.0, "asymmetry": 0.47, "Vzz_axis": "towards a neighbouring Ni", "isotope": "17O", "quadrupole_coupling_size_MHz": 6.8, "highest_NQR_line_MHz": 1.96}, "O15": {"Vzz_1e21_V_per_m2": -11.2, "asymmetry": 0.15, "Vzz_axis": "at 89° to its shortest bond (to Ni)", "isotope": "17O", "quadrupole_coupling_size_MHz": 6.96, "highest_NQR_line_MHz": 2.08}, "O16": {"Vzz_1e21_V_per_m2": -11.6, "asymmetry": 0.1, "Vzz_axis": "at 90° to its shortest bond (to Ni)", "isotope": "17O", "quadrupole_coupling_size_MHz": 7.16, "highest_NQR_line_MHz": 2.14}, "O17": {"Vzz_1e21_V_per_m2": -9.48, "asymmetry": 0.8, "Vzz_axis": "at 86° to its shortest bond (to Ni)", "isotope": "17O", "quadrupole_coupling_size_MHz": 5.87, "highest_NQR_line_MHz": 1.6}, "O18": {"Vzz_1e21_V_per_m2": 11.0, "asymmetry": 0.49, "Vzz_axis": "towards a neighbouring Ni", "isotope": "17O", "quadrupole_coupling_size_MHz": 6.84, "highest_NQR_line_MHz": 1.97}, "O19": {"Vzz_1e21_V_per_m2": -9.64, "asymmetry": 0.75, "Vzz_axis": "at 86° to its shortest bond (to Ni)", "isotope": "17O", "quadrupole_coupling_size_MHz": 5.97, "highest_NQR_line_MHz": 1.65}, "O20": {"Vzz_1e21_V_per_m2": 10.5, "asymmetry": 0.55, "Vzz_axis": "towards a neighbouring Ni", "isotope": "17O", "quadrupole_coupling_size_MHz": 6.51, "highest_NQR_line_MHz": 1.85}, "O21": {"Vzz_1e21_V_per_m2": 16.3, "asymmetry": 0.11, "Vzz_axis": "towards a neighbouring Ni", "isotope": "17O", "quadrupole_coupling_size_MHz": 10.1, "highest_NQR_line_MHz": 3.01}, "O22": {"Vzz_1e21_V_per_m2": 12.1, "asymmetry": 0.45, "Vzz_axis": "towards a neighbouring Ni", "isotope": "17O", "quadrupole_coupling_size_MHz": 7.49, "highest_NQR_line_MHz": 2.17}, "O23": {"Vzz_1e21_V_per_m2": -11.6, "asymmetry": 0.11, "Vzz_axis": "at 89° to its shortest bond (to Ni)", "isotope": "17O", "quadrupole_coupling_size_MHz": 7.17, "highest_NQR_line_MHz": 2.15}, "O24": {"Vzz_1e21_V_per_m2": -10.8, "asymmetry": 0.16, "Vzz_axis": "at 90° to its shortest bond (to Ni)", "isotope": "17O", "quadrupole_coupling_size_MHz": 6.68, "highest_NQR_line_MHz": 1.99}, "O25": {"Vzz_1e21_V_per_m2": -11.2, "asymmetry": 0.4, "Vzz_axis": "at 90° to its shortest bond (to Ni)", "isotope": "17O", "quadrupole_coupling_size_MHz": 6.92, "highest_NQR_line_MHz": 2.02}, "O26": {"Vzz_1e21_V_per_m2": -11.6, "asymmetry": 0.29, "Vzz_axis": "at 90° to its shortest bond (to Ni)", "isotope": "17O", "quadrupole_coupling_size_MHz": 7.16, "highest_NQR_line_MHz": 2.11}, "O27": {"Vzz_1e21_V_per_m2": -9.94, "asymmetry": 0.91, "Vzz_axis": "at 86° to its shortest bond (to Ni)", "isotope": "17O", "quadrupole_coupling_size_MHz": 6.15, "highest_NQR_line_MHz": 1.65}, "O28": {"Vzz_1e21_V_per_m2": 12.9, "asymmetry": 0.43, "Vzz_axis": "towards a neighbouring Ni", "isotope": "17O", "quadrupole_coupling_size_MHz": 7.98, "highest_NQR_line_MHz": 2.31}, "O29": {"Vzz_1e21_V_per_m2": 11.4, "asymmetry": 0.46, "Vzz_axis": "towards a neighbouring Ni", "isotope": "17O", "quadrupole_coupling_size_MHz": 7.08, "highest_NQR_line_MHz": 2.05}, "O30": {"Vzz_1e21_V_per_m2": -9.41, "asymmetry": 0.77, "Vzz_axis": "at 85° to its shortest bond (to Ni)", "isotope": "17O", "quadrupole_coupling_size_MHz": 5.82, "highest_NQR_line_MHz": 1.6}, "O31": {"Vzz_1e21_V_per_m2": -11.1, "asymmetry": 0.4, "Vzz_axis": "at 90° to its shortest bond (to Ni)", "isotope": "17O", "quadrupole_coupling_size_MHz": 6.86, "highest_NQR_line_MHz": 2.0}, "O32": {"Vzz_1e21_V_per_m2": -11.6, "asymmetry": 0.28, "Vzz_axis": "at 90° to its shortest bond (to Ni)", "isotope": "17O", "quadrupole_coupling_size_MHz": 7.16, "highest_NQR_line_MHz": 2.12}, "O33": {"Vzz_1e21_V_per_m2": -11.0, "asymmetry": 0.43, "Vzz_axis": "at 90° to its shortest bond (to Ni)", "isotope": "17O", "quadrupole_coupling_size_MHz": 6.8, "highest_NQR_line_MHz": 1.97}, "O34": {"Vzz_1e21_V_per_m2": -9.73, "asymmetry": 0.94, "Vzz_axis": "at 86° to its shortest bond (to Ni)", "isotope": "17O", "quadrupole_coupling_size_MHz": 6.02, "highest_NQR_line_MHz": 1.61}, "O35": {"Vzz_1e21_V_per_m2": 12.6, "asymmetry": 0.47, "Vzz_axis": "towards a neighbouring Ni", "isotope": "17O", "quadrupole_coupling_size_MHz": 7.81, "highest_NQR_line_MHz": 2.25}, "O36": {"Vzz_1e21_V_per_m2": -11.6, "asymmetry": 0.28, "Vzz_axis": "at 89° to its shortest bond (to Ni)", "isotope": "17O", "quadrupole_coupling_size_MHz": 7.21, "highest_NQR_line_MHz": 2.13}, "O37": {"Vzz_1e21_V_per_m2": 12.6, "asymmetry": 0.46, "Vzz_axis": "towards a neighbouring Ni", "isotope": "17O", "quadrupole_coupling_size_MHz": 7.77, "highest_NQR_line_MHz": 2.24}, "O38": {"Vzz_1e21_V_per_m2": -11.4, "asymmetry": 0.41, "Vzz_axis": "at 90° to its shortest bond (to Ni)", "isotope": "17O", "quadrupole_coupling_size_MHz": 7.06, "highest_NQR_line_MHz": 2.05}, "O39": {"Vzz_1e21_V_per_m2": -9.71, "asymmetry": 0.95, "Vzz_axis": "at 86° to its shortest bond (to Ni)", "isotope": "17O", "quadrupole_coupling_size_MHz": 6.01, "highest_NQR_line_MHz": 1.6}, "O40": {"Vzz_1e21_V_per_m2": -10.6, "asymmetry": 0.62, "Vzz_axis": "at 89° to its shortest bond (to Ni)", "isotope": "17O", "quadrupole_coupling_size_MHz": 6.57, "highest_NQR_line_MHz": 1.85}, "O41": {"Vzz_1e21_V_per_m2": -11.7, "asymmetry": 0.39, "Vzz_axis": "at 89° to its shortest bond (to Ni)", "isotope": "17O", "quadrupole_coupling_size_MHz": 7.23, "highest_NQR_line_MHz": 2.11}, "O42": {"Vzz_1e21_V_per_m2": -10.6, "asymmetry": 0.58, "Vzz_axis": "at 89° to its shortest bond (to Ni)", "isotope": "17O", "quadrupole_coupling_size_MHz": 6.56, "highest_NQR_line_MHz": 1.86}}}, "ground_state": {"method": "r²SCAN+U", "program": "our DFT code", "energy_above_hull_meV_per_atom": 10, "magnetic_order": "ferromagnetic", "kind_of_order_is_decided_in_this_method": false}, "notes_on_the_results": {"notes": ["By Löwdin's projections, O1's p orbital along the axis of Vzz holds 1.35 electrons, and the two across it 1.78 each on average; O13's p orbital along the axis of Vzz holds 1.41 electrons, and the two across it 1.77 each on average; O21's p orbital along the axis of Vzz holds 1.36 electrons, and the two across it 1.78 each on average. These counts move charge from anions to cations, so they compare only between sites with like neighbours, and to about 0.03 electron. In our tests such counts followed large changes of a gradient, but not always those of about 10%.", "The gradient at Ni1, Ni2, Ni3, Ni4, Ni5, Ni6, Ni7, Ni8, Ni9, Ni10, Ni11, Ni12, Ni13 and Ni14 is less sure than the known error says. In our repeats of gradients over 0.3 × 10²¹ V/m² that passed our other checks, our DFT code's and VASP's sizes differed by over a quarter at 17 of 48 sites of Ni and 12 of 44 of Ir, against 4% of all others.", "Where the asymmetry is near 1, Vzz's sign and axis say little.", "The remaining notes are on the crystal's structure and ground state.", "Started from a learned potential's guess instead, DFT relaxes the crystal into another form, with space group P1 and 12.56 Å³ per atom, which is 8 meV per atom lower, and which the energy above the hull doesn't count.", "The magnetic order is undecided, since the lowest states are too close to rank with confidence.", "The electrons with a U may settle in several states, and this is the lowest that a search found in this cell."]}, "run_times": {"this_property": ["Our DFT code, r²SCAN+U single point with electric field gradients (74 atoms, 60 k-points, spin-polarised): 22 min on 16 vCPUs (AMD EPYC).", "Our DFT code, r²SCAN+U single point (74 atoms, 60 k-points, spin-polarised): 21 min on 32 vCPUs (Intel Xeon).", "Together these used 17 vCPU-hours."]}}